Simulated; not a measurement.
{"formula": "YNiGaGe2", "space_group": "Cmmm", "property": "surface energy and work function", "of": {"face": "(0 0 1)", "termination": "half a plane of YGe, with NiGaGe at 2.01 Å beneath it as cut"}, "method": {"name": "r²SCAN on a slab", "program": "dft"}, "notes": ["The cut leaves half of one plane on each side, and a face that ends in a whole plane can have very different values.", "The cut breaks 13.4 Y–Ge (3.05 to 3.23 Å), 9.0 Ga–Ge (2.87 Å), 9.0 Y–Ni (3.12 Å), 4.5 Ni–Ge (2.35 Å), 4.5 Y–Ga (3.18 Å) and 2.2 Ge–Ge (2.50 Å) bonds per nm², for the two new faces together.", "The slab is bare and stoichiometric. A learned potential (PET-OMat) chose its cut and starting positions, from which r²SCAN relaxed it."], "caution": "Some of these results are doubtful; see the notes after them.", "structure": {"cell": {"a": 4.083, "b": 21.88, "c": 4.025}, "sites": [["Y", "4i", 0, 0.1684, 0], ["Ni", "4j", 0, 0.3876, 0.5], ["Ga", "4j", 0, 0.0559, 0.5], ["Ge", "4i", 0, 0.4428, 0], ["Ge", "4j", 0, 0.284, 0.5]], "relaxed_in": "r²SCAN", "starting_structure": "a calculated one, made by putting other elements into a structure from the Materials Project or the Crystallography Open Database and relaxing it with the learned potential PET-OMat", "slab": {"atoms": 30, "thickness_A": 12.1, "surface_cell": {"a": 4.08, "b": 11.13, "gamma": 79.4}}}, "values": {"surface_energy_J_per_m2": null, "work_function_eV": null}, "ground_state": {"method": "r²SCAN", "program": "dft", "energy_above_hull_meV_per_atom": 20, "magnetic_order": "none"}, "notes_on_the_results": {"notes": ["More than 3.5 Å below the face, neighbouring atoms move 0.5 Å against each other as the slab relaxes, so it may no longer be a piece of this crystal. So its figures are unreliable, and none is given as a value."], "on_the_method": {"known_error": "None applies, since it gives no value."}}, "run_times": {"this_property": ["The learned potential PET-OMat, first guess at the structure, which DFT may not use (10 atoms): 11 s on 4 vCPUs (AMD EPYC).", "The learned potential PET-OMat, screening and relaxations of candidate slabs, 3 runs (at most 112 atoms): from 22 s (1 face) to 4.1 min (14 faces) on 16 vCPUs (AMD EPYC), summing to 5.3 min.", "r²SCAN relaxation in a fixed cell, 4 runs (cell with vacuum): from 12 s (10 atoms, 81 k-points, 5 steps) to 61 s (40 atoms, 28 k-points, 7 steps) on 16 vCPUs (AMD EPYC), summing to 3.0 min.", "r²SCAN single point, 6 runs: from 20 s (10 atoms, 1,190 k-points) to 1.7 min (30 atoms, 70 k-points, cell with vacuum) on 16 vCPUs, summing to 4.4 min.", "r²SCAN single point (10 atoms, 196 k-points, cell with vacuum): 73 s on 4 vCPUs (Intel Xeon).", "Together these used 3.5 vCPU-hours.", "These runs were for 4 cuts of its faces together."]}}